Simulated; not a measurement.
{"formula": "Y4N2S3", "space_group": "Pnnm", "property": "point defect", "of": {"defect": "S on N's site"}, "method": {"name": "HSE06 supercell at one k-point, with the atoms held where r²SCAN left them after a search in PBEsol, and corrected for its size", "program": "VASP 6.6.1, with our DFT code for the band gap and the permittivities, and pydefect 0.10.1 for the correction"}, "notes": ["Charges from +1 to −1 were calculated, in a supercell of 72 atoms whose images lie 10.1 Å apart. There, at one mean-value k-point, away from Γ, VASP relaxed ten defect structures with PBEsol, and then, with r²SCAN, the best at each charge that the defect held. A relaxation stops, often at its first step in the second functional, once it is predicted to gain under 4 meV more in the first or 8 meV in the second, and that gain is counted. One that runs out of steps may have up to 50 meV left. The size correction (after Kumagai and Oba) uses a static permittivity of 14.9 to 16.5 by axis.", "Only the nearest neighbours are listed, so longer bonds may be left out.", "A shallow level's depth isn't the hybrid's own, since the model takes its mass and permittivity from the study in r²SCAN.", "The remaining notes are on the crystal's structure and ground state.", "The gap in r²SCAN is typically 20 to 30% too narrow, by our tests."], "caution": "Some of these results are doubtful; see the notes after them.", "values": {"host_band_gap_eV": 2.13, "stable_charges": [1, 0], "further_charges_may_be_stable": true, "transition_levels": [{"charges": "+1/0", "above_valence_band_eV": 2.07, "below_conduction_band_eV": 0.05, "kind": "shallow donor"}]}, "structure": {"cell": {"a": 6.567, "b": 14.654, "c": 3.807}, "sites": [["Y", "4g", 0.213, 0.4366, 0], ["Y", "4g", 0.2849, 0.1552, 0], ["N", "4g", 0.1231, 0.5835, 0], ["S", "2a", 0, 0, 0], ["S", "4g", 0.2974, 0.7972, 0]], "relaxed_in": "r²SCAN", "starting_structure": "a calculated one from the Materials Project"}, "ground_state": {"method": "r²SCAN", "program": "our DFT code", "energy_above_hull_meV_per_atom": 42, "magnetic_order": "none"}, "notes_on_the_results": {"notes": ["VASP then ran HSE06 on two of the defect's structures and on the perfect cell, with the atoms held. Those are the states that were stable in r²SCAN or might become so, and the hybrid hasn't tested any other charge. The valence-band top is the perfect cell's highest level, moved by r²SCAN's step from its k-point to the true top, and the gap of 2.1 eV is HSE06's by our DFT code.", "As the Fermi level rises through the gap, the defect's charge goes from +1 to 0. (+1/0) is shallow: no deeper state of its electron was found, and a hydrogen-like model with a calculated band mass of 0.89 free-electron masses binds it by roughly 0.051 eV. No negative state was found to be stable in the gap.", "Counting from the valence-band top, the study from r²SCAN's energies, in the same gap, has (+1/0) shallow, about 0.051 eV from the conduction-band bottom by a hydrogen-like model.", "At a charge of +1, it has 4 Y at 2.55 to 2.60 Å and 1 N at 3.06 Å, where N had 4 Y at 2.23 to 2.26 Å and 1 N at 2.93 Å.", "At a charge of −1 the extra electrons spread widely from each of the search's usual starting structures that settled in PBEsol, whose conduction band lies too low. So four distorted starting structures were relaxed again at a k-point where that band lies 0.43 eV higher. None gave a settled structure with those electrons localised in the gap. A DX centre isn't ruled out.", "The remaining notes are on the crystal's structure and ground state.", "The crystal lies 42 meV per atom above another structure of this formula, one from the Materials Project in space group C2/m."], "on_the_method": {"known_error": "This sort of defect wasn't checked systematically, but donors' levels deeper than 0.1 eV were 0.3 eV from measured ones on average, and anion vacancies' 0.5 eV."}}, "run_times": {"this_property": ["Our DFT code, r²SCAN single point (18 atoms, 24 k-points): 20 s on 4 vCPUs (Intel Xeon).", "Our DFT code, HSE06 single point with band energies (18 atoms, 40 k-points, bands at 3 k-points): 3.3 min on 16 vCPUs (Intel Xeon).", "Our DFT code, r²SCAN single point with band energies (18 atoms, 64 k-points, bands at 4 k-points): 29 s on 4 vCPUs (Intel Xeon).", "Our DFT code, r²SCAN DFPT Γ-point phonons, permittivity and Born charges with their ground state (18 atoms, 40 k-points, further k-points of its own for the field's response): 53 s on 16 vCPUs (Intel Xeon).", "pydefect, finite-size charge corrections, 11 runs: 2 to 4 s each on 4 vCPUs, summing to 29 s.", "Its runs, timed or not, include those on the perfect crystal, and the semilocal search for the defect's structures."]}}